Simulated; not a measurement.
{"formula": "Cs2Pd3S4", "space_group": "Fmmm", "property": "Seebeck coefficient against doping and temperature", "of": {"carriers": "electrons"}, "method": {"name": "Boltzmann equation at a constant relaxation time, on HSE06's bands with spin–orbit coupling, as our own script fitted them to its levels and r²SCAN's", "program": "The DFT code and BoltzTraP2 26.3.1", "known_error": "In our only tests with gaps over 1 eV in r²SCAN, on three oxides and TiCoSb, whose gaps reach 2.2 eV, it fell short of all 14 measured coefficients, typically by a third."}, "notes": ["BoltzTraP2 interpolated the bands from 537 k-points that symmetry leaves distinct, and misses further points near the edges by about 1 meV.", "Each mass is that of one parabolic band with as many electrons and the same conductivity or Seebeck coefficient.", "The values without an axis are for grains of all orientations side by side.", "While one sign of carrier conducts, the coefficient depends on how the relaxation time changes with energy, and not on its length. The second set of values has scattering in proportion to the density of states, which in doped crystals missed measurements by more, nearly always falling short, and sometimes had the wrong sign.", "The highest power factor is sought among the dopings of 10¹⁷ to 10²¹ per cm³ that give the coefficient the carriers' own sign, and leave the Fermi level within 0.5 eV of the gap.", "Doping only moves the Fermi level in the static crystal's bands, which is crude at 10²¹ per cm³. Phonon drag and polarons are left out, and whether the crystal can be so doped or so heated isn't calculated.", "The remaining notes are on the crystal's structure and ground state.", "The gap in r²SCAN+rVV10 is typically 20 to 30% too narrow, by our tests."], "structure": {"cell": {"a": 6.281, "b": 10.658, "c": 13.931}, "sites": [["Cs", "8i", 0, 0, 0.3388], ["Pd", "4a", 0, 0, 0], ["Pd", "8e", 0.25, 0.25, 0], ["S", "16m", 0, 0.1681, 0.1096]], "relaxed_in": "r²SCAN+rVV10", "starting_structure": "a measured one from the Crystallography Open Database"}, "values": {"net_doping_per_cm3": [1e+18, 1e+19, 1e+20, 1e+21], "seebeck_coefficient_microvolt_per_K": {"300 K": [-654, -457, -267, -97], "600 K": [-735, -537, -340, -147], "900 K": [-771, -572, -374, -177]}, "seebeck_coefficient_with_scattering_by_density_of_states_microvolt_per_K": {"300 K": [-558, -362, -184, -70], "600 K": [-675, -477, -283, -105], "900 K": [-726, -527, -330, -139]}, "seebeck_coefficient_by_axis_microvolt_per_K": {"a": {"300 K": [-632, -435, -247, -92], "600 K": [-726, -528, -332, -145], "900 K": [-768, -569, -371, -177]}, "b": {"300 K": [-697, -498, -301, -107], "600 K": [-753, -554, -356, -156], "900 K": [-781, -583, -384, -185]}, "c": {"300 K": [-660, -462, -271, -93], "600 K": [-726, -527, -329, -130], "900 K": [-755, -556, -358, -158]}}, "conductivity_over_relaxation_time_1e18_per_ohm_m_s": {"300 K": [0.025, 0.25, 2.5, 22], "600 K": [0.02, 0.2, 2.0, 18], "900 K": [0.016, 0.16, 1.6, 14]}, "conductivity_over_relaxation_time_by_axis_1e18_per_ohm_m_s": {"a": {"300 K": [0.043, 0.42, 4.0, 31], "600 K": [0.031, 0.31, 3.0, 26], "900 K": [0.023, 0.23, 2.3, 20]}, "b": {"300 K": [0.021, 0.21, 2.2, 24], "600 K": [0.021, 0.21, 2.1, 20], "900 K": [0.018, 0.18, 1.7, 16]}, "c": {"300 K": [0.012, 0.12, 1.2, 11], "600 K": [0.0098, 0.097, 0.96, 8.3], "900 K": [0.0072, 0.072, 0.71, 6.1]}}, "fermi_level_above_the_conduction_band_bottom_eV": {"300 K": [-0.12, -0.06, 0.0, 0.1], "600 K": [-0.32, -0.2, -0.08, 0.07], "900 K": [-0.53, -0.35, -0.17, 0.02]}, "conductivity_mass_in_electron_masses": {"300 K": [1.1, 1.1, 1.1, 1.3], "600 K": [1.4, 1.4, 1.4, 1.6], "900 K": [1.8, 1.8, 1.8, 2.0]}, "seebeck_mass_in_electron_masses": {"300 K": [3.5, 3.5, 3.6, 3.5], "600 K": [3.3, 3.3, 3.2, 3.0], "900 K": [2.9, 2.9, 2.8, 2.6]}, "highest_power_factor_over_relaxation_time_1e10_W_per_m_K2_s": {"300 K": 25, "600 K": 41, "900 K": 45}, "doping_at_that_power_factor_per_cm3": {"300 K": 5e+20, "600 K": 7e+20, "900 K": 9e+20}, "seebeck_coefficient_at_that_power_factor_microvolt_per_K": {"300 K": -152, "600 K": -182, "900 K": -190}, "gap_of_these_bands_eV": 2.35}, "ground_state": {"method": "r²SCAN+rVV10", "program": "dft", "energy_above_hull_meV_per_atom": 0, "magnetic_order": "none"}, "notes_on_the_results": {"notes": ["The bands are r²SCAN's, corrected by a fit to HSE06's own levels at 57 k-points. Near the edges the fit misses a point that is left out of it by about 18 meV, on average.", "The bands have a gap of 2.35 eV, against a gap of 1.51 eV in r²SCAN with spin–orbit coupling.", "Within 0.3 eV of their bottom, the conduction bands have minima at a point near k = (0.37, 0.01, 0.99) (2 valleys), at a point near k = (0.01, 0.65, 0.99) (2 valleys, 0.04 eV higher), at the zone-boundary point k = (0, 1, 0) (one valley, 0.23 eV higher), at a point near k = (0.4, 0.54, 0.9) (2 valleys, 0.25 eV higher) and further off at other points. Here k is in the reciprocal axes of the conventional cell. Near the valence band's top the fit misses one of HSE06's own levels by 34 meV. Valleys with a barrier of under 15 meV between them count as one.", "The remaining notes are on the crystal's structure and ground state.", "The crystal's relaxation began in space group C2/m with 9 atoms in the primitive cell, and ended within 0.03 Å of the higher symmetry of space group Fmmm."]}, "run_times": {"this_property": ["r²SCAN single point, 2 runs (9 atoms): 5 s (45 k-points) and 17 s (180 k-points) on 4 vCPUs (AMD EPYC).", "r²SCAN single point with band energies (9 atoms, 45 k-points, bands at 112 k-points): 8 s on 16 vCPUs (AMD EPYC).", "r²SCAN single point with band energies, 2 runs (9 atoms, 45 k-points): 10 s (bands at 17 k-points) and 13 s (bands at 56 k-points) on 4 vCPUs (AMD EPYC).", "r²SCAN+SOC single point with band energies, 8 runs (9 atoms, 45 k-points): from 9 s (bands at 9 k-points) to 28 s (bands at 103 k-points) on 16 vCPUs (AMD EPYC), summing to 2.9 min.", "Gaussian-process model of a hybrid's correction to the bands, 4 runs: 2 to 3 s each on 4 vCPUs (Intel Xeon), summing to 10 s.", "HSE06+SOC single point with band energies, 3 runs (9 atoms, 20 k-points, light settings): from 49 s (bands at 15 k-points) to 76 s (bands at 18 k-points) on 16 vCPUs (AMD EPYC), summing to 3.3 min.", "BoltzTraP2, band interpolation and Boltzmann transport (9 atoms, 9 bands, 537 irreducible k-points): 5 s on 4 vCPUs (Intel Xeon).", "BoltzTraP2, band interpolation and search for valleys (9 atoms, 9 bands, 537 irreducible k-points): 4 s on 4 vCPUs (Intel Xeon).", "Together these used 1.8 vCPU-hours."]}}